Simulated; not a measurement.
{"formula": "Ta2W", "space_group": "I4/mmm", "property": "orbital make-up of the electronic states", "method": {"name": "r²SCAN, with Löwdin's projections of the states", "program": "our DFT code", "known_error": "In our tests on 61 crystals, our DFT code and VASP agreed within 0.05 eV on a centre and 1 point on a share nine times in ten, but another choice of orbitals often changes a share by 10 to 60% of itself, and typically moves a centre by 0.1 eV, or by 0.3 for an early metal's d and 0.7 for a metal's p."}, "notes": ["Our DFT code projects the states on free atoms' orbitals, made orthogonal by Löwdin's method, and our own script averages over energy, so counts and shares are approximate.", "A shell's centre is the mean energy of the middle 80% of its filled states, over all its element's atoms, and its marks are the means around their 10% and 90% points. Its count includes its share of the bonds, so a formally empty shell has one too.", "Energies are from the Fermi level, and states are counted down to −17 eV. A shell may have gaps between its marks, so its centre is a mean and needn't be a level. Weight in a distant band can pull a mark far out, and the centre too.", "Densities of states are of both spins, and are converged to about 5%, except beside narrow peaks and in dips. Those at the Fermi level are averaged over about 0.1 eV, so beside a steep edge they take in its tail.", "The rest of the states lies in shells that aren't named, such as most elements' outer s, or in no orbital, as between the atoms. Most metals' empty p shells aren't projected on, so their neighbours' counts and shares take in part of that weight.", "These states are calculated without spin–orbit coupling, which would split Ta 5d and W 5d."], "values": {"filled_shells": {"Ta 5d": {"electrons_per_atom": 4.0, "centre_eV": -1.95, "lower_mark_eV": -4.1, "upper_mark_eV": -0.4}, "W 5d": {"electrons_per_atom": 5.0, "centre_eV": -2.03, "lower_mark_eV": -4.1, "upper_mark_eV": -0.5}}, "states_at_the_fermi_level_per_eV_per_atom": 0.89, "mean_states_per_eV_per_atom_in_ranges_from_the_fermi_level": {"−1.5 to 0 eV": 1.31, "−0.3 to 0 eV": 1.03, "0 to 0.3 eV": 0.78, "0 to 1.5 eV": 0.42}, "shares_at_the_fermi_level_percent": {"Ta 5d": 53, "W 5d": 32, "the rest": 15}, "states_at_the_fermi_level_per_eV_per_atom_of_its_element": {"Ta 5d": 0.71, "W 5d": 0.85}}, "structure": {"cell": {"a": 3.243, "c": 9.828}, "sites": [["Ta", "4e", 0, 0, 0.3396], ["W", "2a", 0, 0, 0]], "relaxed_in": "r²SCAN", "starting_structure": "a calculated one from the Alexandria database"}, "ground_state": {"method": "r²SCAN", "program": "our DFT code", "energy_above_hull_meV_per_atom": 0, "magnetic_order": "none"}, "notes_on_the_results": {"notes": ["Within 1.5 eV of the Fermi level the density of states, per eV and atom and averaged over about 0.1 eV, is highest (1.57) at −0.55 eV. It stays above half of that from −2.18 to +0.18 eV. Within 1.5 eV of the Fermi level it is lowest (0.25) at +1.10 eV."]}, "run_times": {"this_property": ["Our DFT code, r²SCAN single point with density of states (3 atoms, 12×12×12 k-mesh, 21×21×21 k-mesh for the density of states): 20 s on 4 vCPUs (AMD EPYC)."]}}